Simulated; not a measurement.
{"material": "amorphous SiO₂/largely crystalline HfO₂ with an oxide layer of 50% Po and 50% Y, at 3.6×10¹⁴ cations/cm²", "family": "thinner and thicker dipole layers between amorphous silica and largely crystalline hafnia", "design": {"dopant": "Y", "codopant": "Po", "share": 50, "cations": 4}, "added_cations_1e14_per_cm2": {"Po": 1.81, "Y": 1.81}, "method": "Learned potentials made this structure. NEP89 quenched the two films, and PET-MAD relaxed them, and then, with every mass set to 25 u, melted the middle of the stack at 5000 K, held it at 3200 K for 4.5 ps, cooled it to 1400 K in 9 ps and then to 100 K, and relaxed it. r²SCAN at 500 eV (PAW, Γ point, dipole correction) then relaxed it for up to 12 steps, towards 0.12 eV/Å. Atoms tagged 0 stayed where the potentials put them, and those tagged 2 moved as one body. The undoped stacks' and crystalline oxides' values were calculated beforehand in the DFT code, with the same PAW files. A threshold shift is the vacuum step of a blank, which is the same stack with a layer of HfO₂, less this stack's. The blank's layer has as many cations as this one. What HSE06 adds to the blank is taken from a blank with eight. No cell was tested for whether bonds still join the silica to the hafnia.", "check_against_measurements": "At this dose the method failed its check. With La, Al and Y, mean shifts from the blank were 0.165 V off, where predicting no shift gives 0.166, though the three came out in the measured order. From the stack with no layer, which wasn't the check's zero, they were 0.05 V off. The measured values were interpolated or scaled from other doses, and the other elements and quantities are unchecked at this one. No measured shift was compared for Po. Measured with Y alone, in other stacks: −0.14 V for 0.1 nm of its oxide, and −0.22 V for 0.7 nm (Zheng et al., IEEE Transactions on Electron Devices, 2022).", "limits": "There is no silicon channel, gate metal or fixed charge, and the layer was put at the interface by hand. The potentials have no explicit long-range electrostatics. PET-MAD's energies favour large dipoles more than r²SCAN's do, so it probably exaggerates differences between layers. The slab's free faces can set its gap. The melt's height is fixed by an assumed volume for each oxide, which the added thickness mostly repeats.", "note": "This is one small glass. Its step scatters from glass to glass by 0.6 to 1.2 V, depending on the layer, so only the mean of many is a prediction. A state's shares are as the DFT code divides it among the atoms, and another division would give other shares.", "zero_of_the_shifts": "The blank only adds HfO₂ to HfO₂, which should shift nothing, yet its vacuum step lies 0.21 ± 0.05 V from that of the stack with no layer, for an unknown cause. So the zero of these shifts is unsure by about that much, and those from the blank were mostly more negative than the measured ones.", "threshold_shift_of_all_cells_V": {"mean": -0.517, "standard_error": 0.073, "cells": 127, "mean_from_the_stack_with_no_layer": -0.297}, "r2SCAN": {"vacuum_step_hafnia_less_silica_eV": -0.122, "slab_gap_eV": 2.002, "highest_filled_state_shares": {"Si": 0.01, "O": 0.95, "Hf": 0.04, "Po": 0.0, "Y": 0.0}, "lowest_empty_state_shares": {"Si": 0.03, "O": 0.47, "Hf": 0.0, "Po": 0.48, "Y": 0.01}, "threshold_shift_V": -1.813, "largest_force_left_eV_per_angstrom": 0.093, "dopants": {"Po": {"effective_coordination_number": 2.96, "oxygen_bond_angstrom": 1.975, "share_of_its_oxygens_on_Si": 0.5, "share_of_its_oxygens_on_Hf": 0.33}, "Y": {"effective_coordination_number": 4.81, "oxygen_bond_angstrom": 2.238, "share_of_its_oxygens_on_Si": 0.0, "share_of_its_oxygens_on_Hf": 0.9}}, "Si_O_Si_bridges": 43, "oxygens_on_one_Si": 10, "O_O_bonds": 0}, "structure_from_the_learned_potentials": {"cell_angstrom": [10.5, 10.5, 28.0], "elements": "Si O O O O Si Si O O O Si O Si O O Si Si O Si Si O O O O O O O Si O O Si O O O O O O O Si O Si Si O O Si O Si O O O O Si O O O O Si O O O Si O O Si O O Si O O Si Si Si O Hf Hf O O O O O O O O Hf O Hf O O O O O Hf O Hf O Hf O O O O O Hf Hf O O Hf Hf O O O O O Hf Hf O O O O Hf Hf O O O O Hf Hf O O O O Hf Hf O O Hf Hf O Hf Hf O O O Hf O O O O Po Y O O O Po O Y", "tags": "00000101101101110010101010110010110000110110010101101101111000011010010022122212111111222121212112212111221211122211112212211211122222211221221111111111111", "positions_angstrom": [[2.89, 8.423, 5.794], [7.888, 6.806, 6.142], [8.286, 2.009, 7.121], [9.665, 8.575, 5.646], [4.387, 8.602, 5.219], [8.983, 2.499, 12.536], [6.776, 9.222, 8.676], [4.153, 3.302, 9.767], [0.41, 4.368, 12.851], [8.072, 8.752, 7.812], [9.906, 9.542, 11.977], [10.43, 5.154, 10.441], [1.938, 3.24, 6.861], [7.17, 0.026, 9.61], [7.225, 6.73, 12.249], [9.009, 5.649, 9.903], [1.843, 8.073, 8.335], [3.144, 2.26, 6.382], [9.756, 6.284, 16.336], [1.388, 6.0, 6.336], [6.226, 2.175, 10.557], [4.971, 0.527, 5.629], [0.248, 8.163, 11.928], [1.742, 9.541, 5.437], [8.958, 7.23, 10.248], [8.966, 5.626, 8.331], [7.641, 4.991, 10.522], [7.109, 5.009, 12.092], [0.643, 9.047, 7.794], [0.4, 2.81, 6.557], [0.243, 1.327, 10.19], [2.182, 4.626, 6.098], [2.748, 8.869, 12.365], [8.135, 3.891, 12.686], [7.006, 9.18, 5.384], [5.868, 2.868, 6.073], [1.496, 6.551, 7.868], [10.315, 5.756, 6.039], [1.745, 7.89, 11.469], [6.531, 8.155, 9.979], [8.16, 8.385, 6.218], [6.83, 0.776, 11.046], [7.952, 1.235, 12.14], [10.125, 0.452, 6.166], [8.85, 5.644, 6.707], [1.867, 1.606, 10.205], [0.329, 9.528, 6.256], [2.099, 8.204, 9.911], [4.987, 1.571, 8.133], [9.994, 2.374, 11.213], [1.98, 6.347, 11.796], [9.874, 1.693, 7.138], [10.346, 10.336, 10.65], [5.598, 10.472, 11.79], [2.157, 7.042, 5.359], [8.298, 9.078, 11.906], [7.731, 7.781, 11.084], [2.21, 4.001, 11.063], [0.258, 6.633, 17.575], [5.635, 9.435, 7.549], [4.702, 1.822, 6.54], [6.578, 3.609, 8.435], [3.113, 8.473, 7.411], [1.082, 4.992, 11.573], [3.575, 8.982, 16.874], [1.97, 3.516, 8.446], [2.57, 3.051, 9.859], [10.328, 1.296, 8.623], [8.047, 4.34, 6.243], [5.508, 2.673, 9.216], [7.188, 3.207, 6.965], [5.518, 9.542, 5.936], [3.51, 2.146, 20.953], [0.009, 0.676, 22.347], [1.852, 2.306, 17.395], [7.005, 2.146, 20.958], [5.254, 4.633, 22.723], [5.26, 7.074, 22.774], [5.172, 8.673, 19.044], [5.261, 9.883, 22.72], [7.254, 1.17, 17.517], [10.359, 10.311, 13.269], [8.625, 9.106, 19.009], [10.232, 0.518, 15.138], [5.166, 0.724, 18.815], [10.327, 5.023, 18.688], [0.006, 4.674, 20.766], [0.004, 7.397, 20.961], [0.014, 9.925, 20.762], [3.534, 3.488, 17.235], [1.762, 9.88, 22.717], [3.644, 4.799, 18.714], [3.506, 4.674, 20.768], [3.437, 10.082, 18.629], [0.007, 2.148, 20.96], [7.168, 4.998, 18.697], [1.921, 8.725, 19.172], [3.507, 7.395, 20.964], [8.755, 4.633, 22.722], [8.732, 6.002, 19.363], [7.011, 7.393, 20.955], [8.676, 2.685, 17.221], [0.86, 3.886, 14.694], [1.461, 1.828, 15.327], [1.761, 1.822, 22.77], [3.51, 0.676, 22.345], [4.677, 7.335, 17.203], [8.753, 7.078, 22.781], [9.664, 2.347, 14.036], [5.311, 3.5, 19.132], [8.858, 3.37, 19.049], [3.513, 9.92, 20.763], [7.008, 5.927, 22.35], [8.756, 3.263, 21.249], [3.558, 1.032, 16.905], [4.806, 9.276, 14.223], [6.88, 3.644, 17.15], [5.254, 2.758, 15.336], [7.006, 0.678, 22.349], [8.757, 8.513, 21.246], [0.218, 3.572, 16.895], [1.755, 4.63, 22.722], [8.761, 9.886, 22.714], [3.076, 6.332, 17.706], [5.344, 2.259, 17.383], [1.756, 8.511, 21.246], [9.887, 1.062, 17.098], [1.712, 0.791, 18.644], [0.969, 9.701, 15.93], [5.255, 1.826, 22.776], [5.256, 3.265, 21.248], [5.26, 8.511, 21.247], [1.751, 7.072, 22.776], [7.008, 9.923, 20.765], [0.002, 5.926, 22.352], [4.714, 4.459, 14.61], [1.721, 3.804, 19.056], [1.758, 3.264, 21.246], [3.504, 5.925, 22.353], [8.753, 5.145, 17.014], [8.755, 1.826, 22.776], [7.008, 4.671, 20.767], [6.834, 9.939, 18.603], [10.497, 5.639, 15.087], [6.479, 8.704, 16.863], [2.763, 4.328, 14.481], [8.287, 10.273, 15.155], [4.808, 8.683, 12.355], [2.95, 10.293, 15.302], [5.497, 6.019, 18.532], [5.687, 4.752, 12.793], [9.003, 7.674, 15.951], [7.392, 8.54, 15.081], [5.139, 6.177, 15.59], [0.162, 9.574, 18.284]]}, "structure_after_r2SCAN": {"cell_angstrom": [10.5, 10.5, 28.0], "elements": "Si O O O O Si Si O O O Si O Si O O Si Si O Si Si O O O O O O O Si O O Si O O O O O O O Si O Si Si O O Si O Si O O O O Si O O O O Si O O O Si O O Si O O Si O O Si Si Si O Hf Hf O O O O O O O O Hf O Hf O O O O O Hf O Hf O Hf O O O O O Hf Hf O O Hf Hf O O O O O Hf Hf O O O O Hf Hf O O O O Hf Hf O O O O Hf Hf O O Hf Hf O Hf Hf O O O Hf O O O O Po Y O O O Po O Y", "tags": "00000101101101110010101010110010110000110110010101101101111000011010010022122212111111222121212112212111221211122211112212211211122222211221221111111111111", "positions_angstrom": [[2.89, 8.423, 5.794], [7.888, 6.806, 6.142], [8.286, 2.009, 7.121], [9.665, 8.575, 5.646], [4.387, 8.602, 5.219], [8.953, 2.5, 12.513], [6.776, 9.222, 8.676], [4.146, 3.339, 9.733], [0.33, 4.433, 12.789], [8.072, 8.752, 7.812], [9.956, 9.555, 11.976], [10.502, 5.153, 10.353], [1.938, 3.24, 6.861], [7.168, 0.033, 9.593], [7.267, 6.745, 12.228], [9.058, 5.657, 9.897], [1.843, 8.073, 8.335], [3.144, 2.26, 6.382], [9.832, 6.415, 16.22], [1.388, 6.0, 6.336], [6.172, 2.154, 10.56], [4.971, 0.527, 5.629], [0.318, 8.187, 11.973], [1.742, 9.541, 5.437], [9.029, 7.234, 10.255], [8.966, 5.626, 8.331], [7.687, 5.008, 10.509], [7.114, 5.033, 12.065], [0.643, 9.047, 7.794], [0.4, 2.81, 6.557], [0.247, 1.316, 10.187], [2.182, 4.626, 6.098], [2.856, 8.858, 12.286], [8.095, 3.886, 12.663], [7.006, 9.18, 5.384], [5.868, 2.868, 6.073], [1.496, 6.551, 7.868], [10.315, 5.756, 6.039], [1.795, 7.891, 11.462], [6.581, 8.143, 9.965], [8.16, 8.385, 6.218], [6.8, 0.758, 11.038], [7.92, 1.237, 12.121], [10.125, 0.452, 6.166], [8.85, 5.644, 6.707], [1.872, 1.596, 10.193], [0.329, 9.528, 6.256], [2.101, 8.21, 9.899], [4.987, 1.571, 8.133], [9.974, 2.36, 11.192], [2.022, 6.341, 11.756], [9.874, 1.693, 7.138], [10.373, 10.314, 10.619], [5.582, 10.382, 11.719], [2.157, 7.042, 5.359], [8.353, 9.076, 11.905], [7.788, 7.792, 11.068], [2.209, 3.961, 11.091], [0.303, 6.749, 17.478], [5.635, 9.435, 7.549], [4.702, 1.822, 6.54], [6.578, 3.609, 8.435], [3.113, 8.473, 7.411], [1.099, 5.002, 11.544], [3.643, 9.151, 16.784], [1.97, 3.516, 8.446], [2.569, 3.046, 9.86], [10.328, 1.296, 8.623], [8.047, 4.34, 6.243], [5.498, 2.68, 9.214], [7.188, 3.207, 6.965], [5.518, 9.542, 5.936], [3.537, 2.298, 20.849], [0.036, 0.828, 22.242], [1.897, 2.468, 17.324], [7.032, 2.298, 20.853], [5.281, 4.786, 22.618], [5.287, 7.227, 22.669], [5.202, 8.824, 18.939], [5.288, 10.035, 22.615], [7.278, 1.321, 17.412], [10.391, 10.392, 13.225], [8.648, 9.267, 18.904], [10.276, 0.618, 15.109], [5.203, 0.878, 18.724], [10.348, 5.159, 18.594], [0.033, 4.826, 20.662], [0.031, 7.549, 20.856], [0.042, 10.077, 20.657], [3.574, 3.68, 17.093], [1.789, 10.032, 22.613], [3.687, 4.96, 18.607], [3.534, 4.827, 20.663], [3.467, 10.232, 18.547], [0.034, 2.301, 20.855], [7.199, 5.135, 18.594], [1.955, 8.89, 19.058], [3.534, 7.547, 20.859], [8.782, 4.786, 22.617], [8.756, 6.148, 19.236], [7.039, 7.545, 20.85], [8.682, 2.841, 17.085], [0.873, 3.979, 14.628], [1.493, 1.941, 15.237], [1.788, 1.974, 22.665], [3.537, 0.828, 22.24], [4.704, 7.479, 17.091], [8.78, 7.23, 22.676], [9.637, 2.406, 14.006], [5.337, 3.647, 19.017], [8.871, 3.522, 18.917], [3.54, 10.072, 20.658], [7.035, 6.079, 22.246], [8.783, 3.416, 21.144], [3.572, 1.2, 16.845], [4.831, 9.377, 14.206], [6.894, 3.799, 17.017], [5.262, 2.842, 15.226], [7.033, 0.83, 22.244], [8.784, 8.666, 21.141], [0.249, 3.696, 16.774], [1.782, 4.782, 22.617], [8.788, 10.038, 22.609], [3.107, 6.499, 17.616], [5.378, 2.394, 17.294], [1.784, 8.663, 21.141], [9.906, 1.204, 17.026], [1.75, 0.979, 18.586], [1.022, 9.826, 15.888], [5.282, 1.979, 22.672], [5.284, 3.418, 21.144], [5.287, 8.664, 21.142], [1.778, 7.224, 22.671], [7.035, 10.075, 20.66], [0.03, 6.078, 22.247], [4.701, 4.55, 14.554], [1.762, 3.949, 18.938], [1.785, 3.416, 21.142], [3.532, 6.077, 22.249], [8.798, 5.283, 16.864], [8.782, 1.978, 22.671], [7.036, 4.823, 20.662], [6.859, 10.083, 18.515], [10.61, 5.779, 14.988], [6.545, 8.814, 16.77], [2.758, 4.422, 14.336], [8.315, 10.403, 15.093], [4.867, 8.632, 12.434], [2.989, 10.444, 15.242], [5.535, 6.163, 18.398], [5.667, 4.82, 12.722], [9.091, 7.804, 15.792], [7.469, 8.668, 15.023], [5.139, 6.325, 15.444], [0.184, 9.772, 18.254]]}, "run_times": ["melt and quench of 2 cells with the learned potential PET-MAD, 64 runs (155 atoms): 2,011 to 4,575 s each on 4 vCPUs (AMD EPYC, Intel Xeon).", "r²SCAN relaxation, 128 runs (155 atoms): 317 to 1,698 s each on 16 vCPUs (AMD EPYC, Intel Xeon).", "HSE06 single point, 4 runs (155 atoms): 602 to 861 s each on 16 vCPUs (AMD EPYC)."]}